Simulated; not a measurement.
{"formula": "SrLaTiO4", "space_group": "Aem2", "property": "Bader charges", "method": {"name": "r²SCAN+U (U = 1.4 eV on Ti), with Bader's analysis of the density", "program": "our DFT code", "known_error": "In our tests on over 100 crystals, our DFT code's and VASP's mean charges of an element differed by 0.01 e in the median, and by about 0.3 e at most, in perchlorates, where our DFT code's match a calculation with all the electrons."}, "notes": ["A Bader charge is not an oxidation state: in a salt it's usually smaller, and in an alloy it also counts how the atoms share the space.", "Our own script averages the atoms' charges, and gives any maximum of the density on a bond between two like atoms of a non-metal or metalloid to those atoms.", "The remaining notes are on the crystal's structure and ground state.", "r²SCAN+U can choose the wrong magnetic order, or give one to a crystal that really has none.", "A U can give moments to a compound with one d electron that really has none, as it does the metal SrVO₃, and VO₂, whose ions really pair.", "With a U, an order of the d orbitals can distort a crystal far more than it really does."], "caution": "The crystal's structure or ground state is in some doubt; see the notes after the results.", "structure": {"cell": {"a": 5.548, "b": 5.655, "c": 12.525}, "sites": [["Sr", "4c", 0.2402, 0.25, 0], ["La", "4c", 0.2665, 0.25, 0.2854], ["Ti", "4c", 0.2514, 0.25, 0.64], ["O", "4a", 0, 0, 0.159], ["O", "4b", 0.5, 0, 0.1357], ["O", "4c", 0.225, 0.25, 0.4701], ["O", "4c", 0.2918, 0.25, 0.8093]], "relaxed_in": "r²SCAN+U (U = 1.4 eV on Ti)", "starting_structure": "a calculated one from the Alexandria database"}, "values": {"mean_charges_e": {"Sr": 1.58, "La": 2.07, "Ti": 2.03, "O": -1.42}, "mean_basin_volumes_Å3": {"Sr": 16.4, "La": 18.8, "Ti": 7.6, "O": 13.8}}, "ground_state": {"method": "r²SCAN+U", "program": "our DFT code", "energy_above_hull_meV_per_atom": 18, "magnetic_order": "ferromagnetic", "kind_of_order_is_decided_in_this_method": false}, "notes_on_the_results": {"notes": ["The remaining notes are on the crystal's structure and ground state.", "The crystal's relaxation began in space group I4mm with 7 atoms in the primitive cell, and didn't keep that symmetry.", "The lowest calculated mixture of competing phases rests on the fitted energy of Ti, with which that metal's compounds are usually off by 0.1 eV for each of its atoms, and seldom by over 0.3. Alloys and other metal-rich compounds of Ti are left out in r²SCAN+U, and one of them might lower the mixture.", "The magnetic order is undecided, since an order that lay near or below parallel spins in rougher runs has no final run on this structure."]}, "run_times": {"this_property": ["Our DFT code, r²SCAN+U single point with Bader charges (28 atoms, 288 k-points, spin-polarised): 2.8 min on 16 vCPUs (AMD EPYC)."]}}